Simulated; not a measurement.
{"formula": "LuSb2O4I", "space_group": "P4/mmm", "property": "relaxed structure and formation energy", "method": {"name": "r²SCAN", "program": "our DFT code", "known_error": "On oxides and halides in our tests, it missed measured formation enthalpies by 0.07 eV per atom and volumes by 1% on average. Its competing phases and elements may have used any of our builds. Put on one zero, their energies agreed within 0.13 meV per atom in nine of ten, but about one magnetic run in fifty ended in another state."}, "notes": ["A learned potential took the relaxation's first steps, and DFT finished it. No distortion of lower symmetry was looked for, except any that an order of spins or orbitals brings, so the crystal may be unstable against one.", "The values with spin–orbit coupling rest on a further run, with no atom moved. All the others leave it out. In our tests on six compounds, our DFT code and VASP differed by 0.01 eV per atom on average in the coupling's effect on the formation energy.", "The hull is built from a list of measured and predicted phases of these elements, in the same method. Most of those were relaxed by a learned potential and then loosely by DFT, which in a few left the potential's cell as it was.", "Our list of phases has no other structure of this formula, so none was compared.", "With spin–orbit coupling a gap in r²SCAN is usually too narrow, so it needn't be nearer the real one than the gap without."], "values": {"formation_energy_eV_per_atom": -2.032, "energy_above_hull_meV_per_atom": 19, "cohesive_energy_eV_per_atom": 4.79, "band_gap_eV": 1.03, "gap_is_direct": false, "least_direct_gap_eV": 1.65, "density_g_per_cm3": 7.42, "volume_Å3_per_atom": 17.05, "magnetic_order": "none", "formation_energy_with_spin_orbit_eV_per_atom": -2.017, "band_gap_with_spin_orbit_eV": 0.91, "least_direct_gap_with_spin_orbit_eV": 1.29, "dimensions_of_bonding": 3, "is_polar": false, "nearest_neighbours_Å": {"Sb–O": 2.16, "Lu–O": 2.33, "Sb–I": 3.56}, "neighbours": {"Lu": "8 O at 2.33 Å [LuO₈ cube]", "Sb": "4 O at 2.16 Å and 4 I at 3.56 Å", "O": "2 Sb at 2.16 Å and 2 Lu at 2.33 Å", "I": "8 Sb at 3.56 Å"}, "shortest_distances_of_other_pairs_Å": {"Lu–Sb": 3.6, "Lu–Lu": 3.79, "Sb–Sb": 3.79}, "lowest_mixture_of_other_formulas": [{"formula": "Lu3Sb5O12", "space_group": "I-43m", "share_of_atoms": 0.833, "formation_energy_eV_per_atom": -2.385, "structure_is_from": "the Materials Project"}, {"formula": "SbI3", "space_group": "R-3", "share_of_atoms": 0.167, "formation_energy_eV_per_atom": -0.385, "structure_is_from": "the Materials Project"}], "energy_above_that_mixture_meV_per_atom": 19}, "structure": {"cell": {"a": 3.79, "c": 9.497}, "sites": [["Lu", "1a", 0, 0, 0], ["Sb", "2h", 0.5, 0.5, 0.2525], ["O", "4i", 0, 0.5, 0.1429], ["I", "1b", 0, 0, 0.5]], "relaxed_in": "r²SCAN", "before_relaxation": {"source": "a calculated one from the Alexandria database", "space_group": "P4/mmm", "cell": {"a": 3.811, "c": 9.511}, "sites": [["Lu", "1a", 0, 0, 0], ["Sb", "2h", 0.5, 0.5, 0.2535], ["O", "4i", 0, 0.5, 0.1421], ["I", "1b", 0, 0, 0.5]]}}, "notes_on_the_results": {"notes": ["Through its 8 O, Lu shares edges with 4 Lu and 8 Sb. Through its 4 O and 4 I, Sb shares faces with 5 Sb, edges with 4 Lu and 4 Sb, and corners with 8 Sb.", "The formation energy is relative to hcp Lu (ferromagnetic in r²SCAN, unlike the real metal; the moments lower that metal by about 25 meV per Lu atom), rhombohedral Sb, O₂ molecules and solid I₂.", "The relaxed crystal is itself among the listed phases, one from Alexandria.", "No moments survive from a start with parallel spins.", "The band gap is indirect, from X to Γ. The least direct gap lies at Γ.", "At its size, the gap in r²SCAN is typically 20 to 40% too narrow, by our tests, and can be under half the real one."]}, "run_times": {"relaxation_and_ground_state": ["The learned potential PET-MAD, first guess at the structure, which DFT may not use (8 atoms): 9 s on 4 vCPUs (AMD EPYC).", "Our DFT code, r²SCAN single point, 2 runs (8 atoms): 6 s (64 k-points) and 17 s (72 k-points, spin-polarised) on 4 vCPUs (Intel Xeon).", "Our DFT code, r²SCAN relaxation, 2 runs (8 atoms): 23 s (72 k-points, 6 steps) and 27 s (294 k-points, 5 steps) on 4 vCPUs (Intel Xeon).", "Our DFT code, r²SCAN single point with band energies, 2 runs (8 atoms, 72 k-points): 10 s (bands at 64 k-points) and 11 s (bands at 8 k-points) on 4 vCPUs (Intel Xeon).", "Our DFT code, r²SCAN+SOC single point with band energies (8 atoms, 64 k-points, bands at 12 k-points): 31 s on 4 vCPUs (Intel Xeon).", "Our DFT code, r²SCAN+SOC single point with band energies (8 atoms, 64 k-points, with a search for the band edges over many further k-points): 7 s on 16 vCPUs (Intel Xeon).", "Together these used 11 vCPU-minutes."]}}